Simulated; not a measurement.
{"material": "amorphous Si₀.₇Zr₀.₃O₂ on 4H-SiC", "family": "amorphous insulators on GaN and silicon carbide", "design": {"channel": "4H-SiC", "host": "Si", "guest": "Zr", "share": 0.3, "nitrogen": 0}, "what": "one periodic stack of amorphous Si₀.₇Zr₀.₃O₂ and 4H-SiC(0001), with two interfaces", "formula": "Zr10C120H24O80Si144", "method": "Quenched from the melt with the learned potential PET-MAD, and partly relaxed in r²SCAN with the channel's inner planes held. The barriers use this stack's line-up, HSE06 edges for the channel, and dielectric-dependent PBE0 edges for the vibrating glass. The channel is two mirrored halves, whose backs are capped with hydrogen and face each other across a gap.", "check_against_measurements": {"summary": "Barriers for holes were compared with 18 photoemission values from three groups, mostly of simple oxides on GaN. A change of insulator within one group's values was 0.63 eV off, against 1.03 eV for predicting no change, but among the metal oxides alone it was hardly better than predicting no change. Barriers for electrons failed the same check (1.6 eV off, no better than no change), and oxynitrides, the interface's own dipole and the other properties are unchecked.", "properties": {"barrier for holes": {"bar": "missed, with an error in a change of 0.63 eV, where 0.5 was allowed and predicting no change gives 1.03", "least_change_taken_as_resolved": "0.65 eV"}}, "failed": {"barrier for electrons": "an error in a change of 1.63 eV, against a bar of 0.50 and 1.60 for predicting no change"}}, "known_limit": "Against 12 measured cases on GaN and SiC, ten of this method's conduction edges were within about 0.8 eV, as often high as low. MgO's was about 3 eV too low, and that of an oxide of Al and Ti 1.5 eV too high. So a change in the barrier for electrons between insulators was no better than predicting none.", "caveats": ["By our own rule, a cell is partly crystallised if its cations' strongest Bragg peak is over half a perfect crystal's. Glassy ones have 0.15 to 0.4 of it, and some lie between.", "The hybrid's gaps of these glasses can miss those of real films by about 2 eV either way. Silica's is 9.9 eV against a measured 8.9 (Afanas'ev and Stesmans, 2000), and MgO's barriers on GaN are 2.3 eV for holes and 0.1 for electrons, against a measured 1.2 and 2.8 (Supardan and colleagues, 2019)."], "against_photoemission": "This very pair wasn't compared. In the check's SiO₂ on 4H-SiC, the insulator's conduction edge over the channel's valence edge is 0.13 eV above one group's measured value, and the barrier for holes is 0.88 eV above one group's measured value. This design may miss by another amount.", "quench_ps": 13.8, "partly_crystallised": false, "strongest_bragg_peak_of_the_cations": 0.229, "barriers_ev": {"electrons": 2.423, "holes": 2.631}, "r2scan_gap_at_one_k_point_ev": 2.29, "largest_force_left_ev_angstrom": 0.086, "structure_from_learned_potential": {"lattice_angstrom": [[9.228, 5.328, 0.0], [-9.228, 5.328, 0.0], [0.0, 0.0, 45.315]], "sites_fractional": [["Si", 0.0029, 0.4991, 0.6042], ["Si", 0.1596, 0.8308, 0.6052], ["Si", 0.9938, 0.9965, 0.6057], ["Si", 0.168, 0.3337, 0.6037], ["Si", 0.3386, 0.6689, 0.6044], ["Si", 0.3352, 0.1734, 0.6053], ["Si", 0.5036, 0.5051, 0.6027], ["Si", 0.6683, 0.8372, 0.6011], ["Si", 0.4968, 0.0028, 0.6081], ["Si", 0.6731, 0.3446, 0.6049], ["Si", 0.8308, 0.6676, 0.604], ["Si", 0.8347, 0.1692, 0.6041], ["C", 0.1703, 0.6683, 0.5918], ["C", 0.3309, 0.0013, 0.593], ["C", 0.1646, 0.1645, 0.5916], ["C", 0.3353, 0.5017, 0.5903], ["C", 0.5001, 0.8392, 0.591], ["C", 0.5028, 0.3378, 0.5907], ["C", 0.6675, 0.6691, 0.5888], ["C", 0.8338, 0.0032, 0.5899], ["C", 0.6647, 0.1699, 0.593], ["C", 0.8389, 0.5051, 0.5903], ["C", 0.9969, 0.8331, 0.5906], ["C", 0.0016, 0.3338, 0.59], ["Si", 0.1673, 0.667, 0.5495], ["Si", 0.333, 0.0002, 0.5501], ["Si", 0.1659, 0.1656, 0.5496], ["Si", 0.3336, 0.5003, 0.5487], ["Si", 0.4995, 0.835, 0.5491], ["Si", 0.5005, 0.3341, 0.549], ["Si", 0.6669, 0.6667, 0.548], ["Si", 0.8339, 0.0008, 0.5487], ["Si", 0.6656, 0.1668, 0.55], ["Si", 0.8345, 0.5009, 0.549], ["Si", 0.9993, 0.8333, 0.5492], ["Si", 0.0001, 0.3332, 0.5488], ["C", 0.1667, 0.5, 0.5354], ["C", 0.3333, 0.8333, 0.5354], ["C", 0.1667, 1.0, 0.5354], ["C", 0.3333, 0.3333, 0.5354], ["C", 0.5, 0.6667, 0.5354], ["C", 0.5, 0.1667, 0.5354], ["C", 0.6667, 0.5, 0.5354], ["C", 0.8333, 0.8333, 0.5354], ["C", 0.6667, 1.0, 0.5354], ["C", 0.8333, 0.3333, 0.5354], ["C", 0.0, 0.6667, 0.5354], ["C", 0.0, 0.1667, 0.5354], ["Si", 0.1667, 0.5, 0.4936], ["Si", 0.3333, 0.8333, 0.4936], ["Si", 0.1667, 1.0, 0.4936], ["Si", 0.3333, 0.3333, 0.4936], ["Si", 0.5, 0.6667, 0.4936], ["Si", 0.5, 0.1667, 0.4936], ["Si", 0.6667, 0.5, 0.4936], ["Si", 0.8333, 0.8333, 0.4936], ["Si", 0.6667, 1.0, 0.4936], ["Si", 0.8333, 0.3333, 0.4936], ["Si", 0.0, 0.6667, 0.4936], ["Si", 0.0, 0.1667, 0.4936], ["C", 0.1667, 0.6667, 0.4797], ["C", 0.3333, 0.0, 0.4797], ["C", 0.1667, 0.1667, 0.4797], ["C", 0.3333, 0.5, 0.4797], ["C", 0.5, 0.8333, 0.4797], ["C", 0.5, 0.3333, 0.4797], ["C", 0.6667, 0.6667, 0.4797], ["C", 0.8333, 0.0, 0.4797], ["C", 0.6667, 0.1667, 0.4797], ["C", 0.8333, 0.5, 0.4797], ["C", 0.0, 0.8333, 0.4797], ["C", 0.0, 0.3333, 0.4797], ["Si", 0.1667, 0.6667, 0.438], ["Si", 0.3333, 0.0, 0.438], ["Si", 0.1667, 0.1667, 0.438], ["Si", 0.3333, 0.5, 0.438], ["Si", 0.5, 0.8333, 0.438], ["Si", 0.5, 0.3333, 0.438], ["Si", 0.6667, 0.6667, 0.438], ["Si", 0.8333, 0.0, 0.438], ["Si", 0.6667, 0.1667, 0.438], ["Si", 0.8333, 0.5, 0.438], ["Si", 0.0, 0.8333, 0.438], ["Si", 0.0, 0.3333, 0.438], ["C", 1.0, 0.5, 0.4243], ["C", 0.1667, 0.8333, 0.4243], ["C", 0.0, 0.0, 0.4243], ["C", 0.1667, 0.3333, 0.4243], ["C", 0.3333, 0.6667, 0.4243], ["C", 0.3333, 0.1667, 0.4243], ["C", 0.5, 0.5, 0.4243], ["C", 0.6667, 0.8333, 0.4243], ["C", 0.5, 1.0, 0.4243], ["C", 0.6667, 0.3333, 0.4243], ["C", 0.8333, 0.6667, 0.4243], ["C", 0.8333, 0.1667, 0.4243], ["Si", 1.0, 0.5, 0.3825], ["Si", 0.1667, 0.8333, 0.3825], ["Si", 0.0, 0.0, 0.3825], ["Si", 0.1667, 0.3333, 0.3825], ["Si", 0.3333, 0.6667, 0.3825], ["Si", 0.3333, 0.1667, 0.3825], ["Si", 0.5, 0.5, 0.3825], ["Si", 0.6667, 0.8333, 0.3825], ["Si", 0.5, 1.0, 0.3825], ["Si", 0.6667, 0.3333, 0.3825], ["Si", 0.8333, 0.6667, 0.3825], ["Si", 0.8333, 0.1667, 0.3825], ["C", 0.1667, 0.6667, 0.3686], ["C", 0.3333, 0.0, 0.3686], ["C", 0.1667, 0.1667, 0.3686], ["C", 0.3333, 0.5, 0.3686], ["C", 0.5, 0.8333, 0.3686], ["C", 0.5, 0.3333, 0.3686], ["C", 0.6667, 0.6667, 0.3686], ["C", 0.8333, 0.0, 0.3686], ["C", 0.6667, 0.1667, 0.3686], ["C", 0.8333, 0.5, 0.3686], ["C", 0.0, 0.8333, 0.3686], ["C", 0.0, 0.3333, 0.3686], ["H", 0.1667, 0.6667, 0.345], ["H", 0.3333, 0.0, 0.345], ["H", 0.1667, 0.1667, 0.345], ["H", 0.3333, 0.5, 0.345], ["H", 0.5, 0.8333, 0.345], ["H", 0.5, 0.3333, 0.345], ["H", 0.6667, 0.6667, 0.345], ["H", 0.8333, 0.0, 0.345], ["H", 0.6667, 0.1667, 0.345], ["H", 0.8333, 0.5, 0.345], ["H", 0.0, 0.8333, 0.345], ["H", 0.0, 0.3333, 0.345], ["Si", 0.9988, 0.5007, 0.9995], ["Si", 0.1765, 0.8353, 0.9981], ["Si", 0.002, 0.0058, 0.9989], ["Si", 0.1701, 0.3383, 0.0006], ["Si", 0.3371, 0.6671, 0.0011], ["Si", 0.3287, 0.1674, 0.9989], ["Si", 0.5011, 0.5012, 0.9963], ["Si", 0.6674, 0.84, 0.999], ["Si", 0.4978, 0.0039, 0.9996], ["Si", 0.6592, 0.3337, 0.0009], ["Si", 0.8348, 0.6694, 0.0074], ["Si", 0.832, 0.1747, 0.9987], ["C", 0.1666, 0.6664, 0.0131], ["C", 0.3322, 0.0021, 0.0141], ["C", 0.165, 0.1692, 0.0143], ["C", 0.3386, 0.5019, 0.0141], ["C", 0.5016, 0.8379, 0.0141], ["C", 0.4953, 0.3358, 0.0135], ["C", 0.6667, 0.6698, 0.0126], ["C", 0.8339, 0.0055, 0.0123], ["C", 0.6649, 0.1692, 0.0138], ["C", 0.8321, 0.5007, 0.0143], ["C", 0.0052, 0.8361, 0.0122], ["C", 0.0005, 0.3364, 0.0137], ["Si", 0.1669, 0.6667, 0.0552], ["Si", 0.3333, 0.0004, 0.0553], ["Si", 0.1665, 0.1675, 0.0554], ["Si", 0.3347, 0.4997, 0.0554], ["Si", 0.5005, 0.8348, 0.0554], ["Si", 0.498, 0.3335, 0.055], ["Si", 0.6654, 0.6666, 0.0557], ["Si", 0.8334, 0.0019, 0.0547], ["Si", 0.6658, 0.1664, 0.0554], ["Si", 0.8332, 0.4995, 0.0564], ["Si", 0.0022, 0.8346, 0.0557], ["Si", 0.0003, 0.3336, 0.0553], ["C", 0.1667, 0.5, 0.0693], ["C", 0.3333, 0.8333, 0.0693], ["C", 0.1667, 1.0, 0.0693], ["C", 0.3333, 0.3333, 0.0693], ["C", 0.5, 0.6667, 0.0693], ["C", 0.5, 0.1667, 0.0693], ["C", 0.6667, 0.5, 0.0693], ["C", 0.8333, 0.8333, 0.0693], ["C", 0.6667, 1.0, 0.0693], ["C", 0.8333, 0.3333, 0.0693], ["C", 0.0, 0.6667, 0.0693], ["C", 0.0, 0.1667, 0.0693], ["Si", 0.1667, 0.5, 0.1111], ["Si", 0.3333, 0.8333, 0.1111], ["Si", 0.1667, 1.0, 0.1111], ["Si", 0.3333, 0.3333, 0.1111], ["Si", 0.5, 0.6667, 0.1111], ["Si", 0.5, 0.1667, 0.1111], ["Si", 0.6667, 0.5, 0.1111], ["Si", 0.8333, 0.8333, 0.1111], ["Si", 0.6667, 1.0, 0.1111], ["Si", 0.8333, 0.3333, 0.1111], ["Si", 0.0, 0.6667, 0.1111], ["Si", 0.0, 0.1667, 0.1111], ["C", 0.1667, 0.6667, 0.125], ["C", 0.3333, 0.0, 0.125], ["C", 0.1667, 0.1667, 0.125], ["C", 0.3333, 0.5, 0.125], ["C", 0.5, 0.8333, 0.125], ["C", 0.5, 0.3333, 0.125], ["C", 0.6667, 0.6667, 0.125], ["C", 0.8333, 0.0, 0.125], ["C", 0.6667, 0.1667, 0.125], ["C", 0.8333, 0.5, 0.125], ["C", 0.0, 0.8333, 0.125], ["C", 0.0, 0.3333, 0.125], ["Si", 0.1667, 0.6667, 0.1667], ["Si", 0.3333, 0.0, 0.1667], ["Si", 0.1667, 0.1667, 0.1667], ["Si", 0.3333, 0.5, 0.1667], ["Si", 0.5, 0.8333, 0.1667], ["Si", 0.5, 0.3333, 0.1667], ["Si", 0.6667, 0.6667, 0.1667], ["Si", 0.8333, 0.0, 0.1667], ["Si", 0.6667, 0.1667, 0.1667], ["Si", 0.8333, 0.5, 0.1667], ["Si", 0.0, 0.8333, 0.1667], ["Si", 0.0, 0.3333, 0.1667], ["C", 1.0, 0.5, 0.1805], ["C", 0.1667, 0.8333, 0.1805], ["C", 0.0, 0.0, 0.1805], ["C", 0.1667, 0.3333, 0.1805], ["C", 0.3333, 0.6667, 0.1805], ["C", 0.3333, 0.1667, 0.1805], ["C", 0.5, 0.5, 0.1805], ["C", 0.6667, 0.8333, 0.1805], ["C", 0.5, 1.0, 0.1805], ["C", 0.6667, 0.3333, 0.1805], ["C", 0.8333, 0.6667, 0.1805], ["C", 0.8333, 0.1667, 0.1805], ["Si", 1.0, 0.5, 0.2223], ["Si", 0.1667, 0.8333, 0.2223], ["Si", 0.0, 0.0, 0.2223], ["Si", 0.1667, 0.3333, 0.2223], ["Si", 0.3333, 0.6667, 0.2223], ["Si", 0.3333, 0.1667, 0.2223], ["Si", 0.5, 0.5, 0.2223], ["Si", 0.6667, 0.8333, 0.2223], ["Si", 0.5, 1.0, 0.2223], ["Si", 0.6667, 0.3333, 0.2223], ["Si", 0.8333, 0.6667, 0.2223], ["Si", 0.8333, 0.1667, 0.2223], ["C", 0.1667, 0.6667, 0.2362], ["C", 0.3333, 0.0, 0.2362], ["C", 0.1667, 0.1667, 0.2362], ["C", 0.3333, 0.5, 0.2362], ["C", 0.5, 0.8333, 0.2362], ["C", 0.5, 0.3333, 0.2362], ["C", 0.6667, 0.6667, 0.2362], ["C", 0.8333, 0.0, 0.2362], ["C", 0.6667, 0.1667, 0.2362], ["C", 0.8333, 0.5, 0.2362], ["C", 0.0, 0.8333, 0.2362], ["C", 0.0, 0.3333, 0.2362], ["H", 0.1667, 0.6667, 0.2598], ["H", 0.3333, 0.0, 0.2598], ["H", 0.1667, 0.1667, 0.2598], ["H", 0.3333, 0.5, 0.2598], ["H", 0.5, 0.8333, 0.2598], ["H", 0.5, 0.3333, 0.2598], ["H", 0.6667, 0.6667, 0.2598], ["H", 0.8333, 0.0, 0.2598], ["H", 0.6667, 0.1667, 0.2598], ["H", 0.8333, 0.5, 0.2598], ["H", 0.0, 0.8333, 0.2598], ["H", 0.0, 0.3333, 0.2598], ["O", 0.1819, 0.3548, 0.9651], ["O", 0.0449, 0.238, 0.8292], ["Zr", 0.1535, 0.0477, 0.9306], ["Si", 0.0131, 0.4733, 0.6753], ["O", 0.4494, 0.2636, 0.7712], ["O", 0.5294, 0.4189, 0.8325], ["Zr", 0.9389, 0.5932, 0.7805], ["O", 0.5616, 0.1829, 0.8437], ["Si", 0.147, 0.163, 0.8319], ["Si", 0.1712, 0.3293, 0.6746], ["Si", 0.9863, 0.8183, 0.8421], ["O", 0.9678, 0.9084, 0.9072], ["Zr", 0.568, 0.9851, 0.7467], ["O", 0.756, 0.6178, 0.6904], ["O", 0.6612, 0.7847, 0.895], ["O", 0.6587, 0.8342, 0.9632], ["O", 0.6539, 0.3462, 0.966], ["O", 0.2807, 0.6759, 0.8645], ["O", 0.2016, 0.8385, 0.962], ["O", 0.4205, 0.5352, 0.8652], ["O", 0.2122, 0.1747, 0.7996], ["Si", 0.8875, 0.346, 0.9418], ["O", 0.3809, 0.1015, 0.6884], ["O", 0.2966, 0.308, 0.6882], ["Si", 0.2815, 0.5374, 0.8791], ["Si", 0.8409, 0.2456, 0.7757], ["Si", 0.0068, 0.3456, 0.8476], ["O", 0.0136, 0.3441, 0.9226], ["O", 0.9439, 0.9189, 0.771], ["O", 0.8307, 0.7584, 0.861], ["O", 0.886, 0.6536, 0.7422], ["O", 0.7651, 0.0059, 0.685], ["O", 0.5184, 0.5178, 0.9598], ["Si", 0.4249, 0.9807, 0.6794], ["Zr", 0.5015, 0.7136, 0.9353], ["Si", 0.1155, 0.784, 0.6758], ["O", 0.5544, 0.38, 0.6821], ["O", 0.6581, 0.8197, 0.6373], ["O", 0.7974, 0.9128, 0.816], ["Si", 0.5171, 0.6821, 0.6544], ["O", 0.8736, 0.3198, 0.6857], ["Si", 0.8651, 0.1685, 0.6746], ["O", 0.0929, 0.7654, 0.8574], ["O", 0.5246, 0.5331, 0.6406], ["O", 0.5203, 0.6789, 0.8114], ["O", 0.1872, 0.235, 0.9148], ["O", 0.0537, 0.878, 0.6915], ["O", 0.8031, 0.6574, 0.6403], ["Zr", 0.4701, 0.6221, 0.7703], ["O", 0.5056, 0.3707, 0.8924], ["O", 0.8416, 0.1727, 0.6393], ["O", 0.3174, 0.4138, 0.7661], ["Si", 0.8291, 0.9628, 0.782], ["O", 0.5798, 0.7136, 0.6862], ["O", 0.6719, 0.8866, 0.7642], ["O", 0.2967, 0.5206, 0.9151], ["O", 0.183, 0.3414, 0.639], ["O", 0.4848, 0.0053, 0.9638], ["O", 0.3518, 0.2021, 0.6405], ["O", 0.827, 0.201, 0.9631], ["Si", 0.3969, 0.2477, 0.675], ["O", 0.198, 0.1279, 0.743], ["O", 0.4271, 0.9862, 0.7769], ["O", 0.6281, 0.9751, 0.8473], ["O", 0.0095, 0.0018, 0.9639], ["Zr", 0.8235, 0.8589, 0.675], ["Si", 0.4357, 0.3853, 0.8621], ["O", 0.7213, 0.1881, 0.7493], ["O", 0.0085, 0.4878, 0.6396], ["O", 0.4854, 0.9995, 0.6448], ["O", 0.9515, 0.7334, 0.8113], ["Zr", 0.6443, 0.799, 0.8446], ["Zr", 0.0609, 0.9173, 0.7387], ["O", 0.7421, 0.4635, 0.7903], ["O", 0.84, 0.2515, 0.8576], ["O", 0.3038, 0.9982, 0.9169], ["O", 0.9738, 0.4886, 0.9639], ["Si", 0.7568, 0.6653, 0.7258], ["O", 0.3713, 0.7416, 0.7595], ["O", 0.6107, 0.6044, 0.7441], ["O", 0.4142, 0.8281, 0.9208], ["O", 0.2787, 0.8271, 0.6844], ["O", 0.3509, 0.6655, 0.9661], ["O", 0.0221, 0.1875, 0.6832], ["O", 0.0392, 0.5045, 0.8336], ["O", 0.7313, 0.2005, 0.8052], ["Si", 0.1668, 0.3582, 0.93], ["O", 0.6884, 0.3853, 0.6399], ["O", 0.1281, 0.8099, 0.6403], ["O", 0.1591, 0.4693, 0.6848], ["O", 0.9055, 0.1367, 0.7762], ["O", 0.1272, 0.3993, 0.873], ["Si", 0.1608, 0.6757, 0.842], ["O", 0.2336, 0.7436, 0.8098], ["Zr", 0.5723, 0.2974, 0.8061], ["Si", 0.2944, 0.8208, 0.7778], ["Si", 0.8137, 0.7776, 0.8983], ["O", 0.1525, 0.8047, 0.7604], ["O", 0.782, 0.3622, 0.9187], ["Si", 0.3526, 0.916, 0.9398], ["O", 0.7672, 0.6327, 0.9174], ["O", 0.963, 0.9718, 0.6407], ["O", 0.0163, 0.6168, 0.6868], ["O", 0.37, 0.6676, 0.6405], ["O", 0.9592, 0.4139, 0.7734], ["O", 0.2754, 0.2488, 0.8556], ["O", 0.839, 0.8421, 0.7197], ["Si", 0.6769, 0.5077, 0.6614], ["Si", 0.6868, 0.144, 0.8408], ["O", 0.5301, 0.9837, 0.7046], ["Zr", 0.6379, 0.4276, 0.9272], ["Si", 0.2916, 0.2487, 0.7685], ["O", 0.0644, 0.9932, 0.8412], ["O", 0.3122, 0.1592, 0.9638]]}, "structure_after_r2scan": {"lattice_angstrom": [[9.228, 5.328, 0.0], [-9.228, 5.328, 0.0], [0.0, 0.0, 45.315]], "sites_fractional": [["Si", 0.0016, 0.4956, 0.6045], ["Si", 0.1591, 0.8274, 0.6051], ["Si", 0.993, 0.9932, 0.606], ["Si", 0.1673, 0.3308, 0.604], ["Si", 0.3377, 0.6656, 0.6046], ["Si", 0.3338, 0.1697, 0.6054], ["Si", 0.5023, 0.5016, 0.6025], ["Si", 0.6673, 0.834, 0.6016], ["Si", 0.4957, 0.9992, 0.608], ["Si", 0.6718, 0.3403, 0.6047], ["Si", 0.83, 0.6645, 0.6039], ["Si", 0.8332, 0.1651, 0.6045], ["C", 0.1692, 0.665, 0.5919], ["C", 0.33, 0.9985, 0.593], ["C", 0.1639, 0.1622, 0.5918], ["C", 0.334, 0.4987, 0.5904], ["C", 0.4994, 0.8363, 0.5912], ["C", 0.5017, 0.3344, 0.5908], ["C", 0.6665, 0.6666, 0.5889], ["C", 0.8327, 0.0002, 0.5901], ["C", 0.6642, 0.1667, 0.5931], ["C", 0.838, 0.502, 0.5904], ["C", 0.9966, 0.8306, 0.5907], ["C", 0.0003, 0.3304, 0.5905], ["Si", 0.1673, 0.6663, 0.5496], ["Si", 0.3327, 0.9996, 0.5501], ["Si", 0.1655, 0.165, 0.5497], ["Si", 0.3334, 0.4997, 0.5488], ["Si", 0.4995, 0.8345, 0.5493], ["Si", 0.5002, 0.3335, 0.5491], ["Si", 0.6669, 0.6665, 0.5482], ["Si", 0.8337, 0.0002, 0.5489], ["Si", 0.6656, 0.1663, 0.5501], ["Si", 0.8346, 0.5006, 0.549], ["Si", 0.9992, 0.8328, 0.5492], ["Si", 0.9999, 0.3325, 0.5491], ["C", 0.1667, 0.5, 0.5354], ["C", 0.3333, 0.8333, 0.5354], ["C", 0.1667, 1.0, 0.5354], ["C", 0.3333, 0.3333, 0.5354], ["C", 0.5, 0.6667, 0.5354], ["C", 0.5, 0.1667, 0.5354], ["C", 0.6667, 0.5, 0.5354], ["C", 0.8333, 0.8333, 0.5354], ["C", 0.6667, 1.0, 0.5354], ["C", 0.8333, 0.3333, 0.5354], ["C", 0.0, 0.6667, 0.5354], ["C", 0.0, 0.1667, 0.5354], ["Si", 0.1667, 0.5, 0.4936], ["Si", 0.3333, 0.8333, 0.4936], ["Si", 0.1667, 1.0, 0.4936], ["Si", 0.3333, 0.3333, 0.4936], ["Si", 0.5, 0.6667, 0.4936], ["Si", 0.5, 0.1667, 0.4936], ["Si", 0.6667, 0.5, 0.4936], ["Si", 0.8333, 0.8333, 0.4936], ["Si", 0.6667, 1.0, 0.4936], ["Si", 0.8333, 0.3333, 0.4936], ["Si", 0.0, 0.6667, 0.4936], ["Si", 0.0, 0.1667, 0.4936], ["C", 0.1667, 0.6667, 0.4797], ["C", 0.3333, 0.0, 0.4797], ["C", 0.1667, 0.1667, 0.4797], ["C", 0.3333, 0.5, 0.4797], ["C", 0.5, 0.8333, 0.4797], ["C", 0.5, 0.3333, 0.4797], ["C", 0.6667, 0.6667, 0.4797], ["C", 0.8333, 0.0, 0.4797], ["C", 0.6667, 0.1667, 0.4797], ["C", 0.8333, 0.5, 0.4797], ["C", 0.0, 0.8333, 0.4797], ["C", 0.0, 0.3333, 0.4797], ["Si", 0.1667, 0.6667, 0.438], ["Si", 0.3333, 0.0, 0.438], ["Si", 0.1667, 0.1667, 0.438], ["Si", 0.3333, 0.5, 0.438], ["Si", 0.5, 0.8333, 0.438], ["Si", 0.5, 0.3333, 0.438], ["Si", 0.6667, 0.6667, 0.438], ["Si", 0.8333, 0.0, 0.438], ["Si", 0.6667, 0.1667, 0.438], ["Si", 0.8333, 0.5, 0.438], ["Si", 0.0, 0.8333, 0.438], ["Si", 0.0, 0.3333, 0.438], ["C", 1.0, 0.5, 0.4243], ["C", 0.1667, 0.8333, 0.4243], ["C", 0.0, 0.0, 0.4243], ["C", 0.1667, 0.3333, 0.4243], ["C", 0.3333, 0.6667, 0.4243], ["C", 0.3333, 0.1667, 0.4243], ["C", 0.5, 0.5, 0.4243], ["C", 0.6667, 0.8333, 0.4243], ["C", 0.5, 1.0, 0.4243], ["C", 0.6667, 0.3333, 0.4243], ["C", 0.8333, 0.6667, 0.4243], ["C", 0.8333, 0.1667, 0.4243], ["Si", 1.0, 0.5, 0.3825], ["Si", 0.1667, 0.8333, 0.3825], ["Si", 0.0, 0.0, 0.3825], ["Si", 0.1667, 0.3333, 0.3825], ["Si", 0.3333, 0.6667, 0.3825], ["Si", 0.3333, 0.1667, 0.3825], ["Si", 0.5, 0.5, 0.3825], ["Si", 0.6667, 0.8333, 0.3825], ["Si", 0.5, 1.0, 0.3825], ["Si", 0.6667, 0.3333, 0.3825], ["Si", 0.8333, 0.6667, 0.3825], ["Si", 0.8333, 0.1667, 0.3825], ["C", 0.1667, 0.6667, 0.3686], ["C", 0.3333, 0.0, 0.3686], ["C", 0.1667, 0.1667, 0.3686], ["C", 0.3333, 0.5, 0.3686], ["C", 0.5, 0.8333, 0.3686], ["C", 0.5, 0.3333, 0.3686], ["C", 0.6667, 0.6667, 0.3686], ["C", 0.8333, 0.0, 0.3686], ["C", 0.6667, 0.1667, 0.3686], ["C", 0.8333, 0.5, 0.3686], ["C", 0.0, 0.8333, 0.3686], ["C", 0.0, 0.3333, 0.3686], ["H", 0.1667, 0.6667, 0.345], ["H", 0.3333, 0.0, 0.345], ["H", 0.1667, 0.1667, 0.345], ["H", 0.3333, 0.5, 0.345], ["H", 0.5, 0.8333, 0.345], ["H", 0.5, 0.3333, 0.345], ["H", 0.6667, 0.6667, 0.345], ["H", 0.8333, 0.0, 0.345], ["H", 0.6667, 0.1667, 0.345], ["H", 0.8333, 0.5, 0.345], ["H", 0.0, 0.8333, 0.345], ["H", 0.0, 0.3333, 0.345], ["Si", 0.9981, 0.4987, 1.0], ["Si", 0.1761, 0.8338, 0.9985], ["Si", 0.0014, 0.0031, 0.9992], ["Si", 0.1695, 0.3363, 0.0009], ["Si", 0.3363, 0.6646, 0.0012], ["Si", 0.3286, 0.1655, 0.999], ["Si", 0.5008, 0.4995, 0.9969], ["Si", 0.6669, 0.8378, 0.9993], ["Si", 0.4976, 0.0018, 1.0], ["Si", 0.6592, 0.3319, 0.0014], ["Si", 0.8341, 0.6677, 0.0071], ["Si", 0.8323, 0.1727, 0.9991], ["C", 0.1664, 0.6648, 0.0131], ["C", 0.3325, 0.0009, 0.0142], ["C", 0.1648, 0.1676, 0.0143], ["C", 0.3374, 0.4998, 0.0143], ["C", 0.501, 0.836, 0.0141], ["C", 0.4951, 0.3337, 0.0137], ["C", 0.6667, 0.6686, 0.0129], ["C", 0.8336, 0.0037, 0.0124], ["C", 0.6651, 0.1673, 0.0139], ["C", 0.8319, 0.4996, 0.0145], ["C", 0.0047, 0.8341, 0.0124], ["C", 0.0005, 0.3348, 0.014], ["Si", 0.1669, 0.6663, 0.0551], ["Si", 0.3333, 0.0001, 0.0553], ["Si", 0.1664, 0.1672, 0.0553], ["Si", 0.3345, 0.4992, 0.0554], ["Si", 0.5004, 0.8344, 0.0554], ["Si", 0.4977, 0.333, 0.0551], ["Si", 0.6654, 0.6663, 0.0557], ["Si", 0.8334, 0.0016, 0.0547], ["Si", 0.6657, 0.1659, 0.0554], ["Si", 0.8331, 0.4995, 0.0564], ["Si", 0.0019, 0.834, 0.0557], ["Si", 0.0004, 0.3334, 0.0554], ["C", 0.1667, 0.5, 0.0693], ["C", 0.3333, 0.8333, 0.0693], ["C", 0.1667, 1.0, 0.0693], ["C", 0.3333, 0.3333, 0.0693], ["C", 0.5, 0.6667, 0.0693], ["C", 0.5, 0.1667, 0.0693], ["C", 0.6667, 0.5, 0.0693], ["C", 0.8333, 0.8333, 0.0693], ["C", 0.6667, 1.0, 0.0693], ["C", 0.8333, 0.3333, 0.0693], ["C", 0.0, 0.6667, 0.0693], ["C", 0.0, 0.1667, 0.0693], ["Si", 0.1667, 0.5, 0.1111], ["Si", 0.3333, 0.8333, 0.1111], ["Si", 0.1667, 1.0, 0.1111], ["Si", 0.3333, 0.3333, 0.1111], ["Si", 0.5, 0.6667, 0.1111], ["Si", 0.5, 0.1667, 0.1111], ["Si", 0.6667, 0.5, 0.1111], ["Si", 0.8333, 0.8333, 0.1111], ["Si", 0.6667, 1.0, 0.1111], ["Si", 0.8333, 0.3333, 0.1111], ["Si", 0.0, 0.6667, 0.1111], ["Si", 0.0, 0.1667, 0.1111], ["C", 0.1667, 0.6667, 0.125], ["C", 0.3333, 0.0, 0.125], ["C", 0.1667, 0.1667, 0.125], ["C", 0.3333, 0.5, 0.125], ["C", 0.5, 0.8333, 0.125], ["C", 0.5, 0.3333, 0.125], ["C", 0.6667, 0.6667, 0.125], ["C", 0.8333, 0.0, 0.125], ["C", 0.6667, 0.1667, 0.125], ["C", 0.8333, 0.5, 0.125], ["C", 0.0, 0.8333, 0.125], ["C", 0.0, 0.3333, 0.125], ["Si", 0.1667, 0.6667, 0.1667], ["Si", 0.3333, 0.0, 0.1667], ["Si", 0.1667, 0.1667, 0.1667], ["Si", 0.3333, 0.5, 0.1667], ["Si", 0.5, 0.8333, 0.1667], ["Si", 0.5, 0.3333, 0.1667], ["Si", 0.6667, 0.6667, 0.1667], ["Si", 0.8333, 0.0, 0.1667], ["Si", 0.6667, 0.1667, 0.1667], ["Si", 0.8333, 0.5, 0.1667], ["Si", 0.0, 0.8333, 0.1667], ["Si", 0.0, 0.3333, 0.1667], ["C", 1.0, 0.5, 0.1805], ["C", 0.1667, 0.8333, 0.1805], ["C", 0.0, 0.0, 0.1805], ["C", 0.1667, 0.3333, 0.1805], ["C", 0.3333, 0.6667, 0.1805], ["C", 0.3333, 0.1667, 0.1805], ["C", 0.5, 0.5, 0.1805], ["C", 0.6667, 0.8333, 0.1805], ["C", 0.5, 1.0, 0.1805], ["C", 0.6667, 0.3333, 0.1805], ["C", 0.8333, 0.6667, 0.1805], ["C", 0.8333, 0.1667, 0.1805], ["Si", 1.0, 0.5, 0.2223], ["Si", 0.1667, 0.8333, 0.2223], ["Si", 0.0, 0.0, 0.2223], ["Si", 0.1667, 0.3333, 0.2223], ["Si", 0.3333, 0.6667, 0.2223], ["Si", 0.3333, 0.1667, 0.2223], ["Si", 0.5, 0.5, 0.2223], ["Si", 0.6667, 0.8333, 0.2223], ["Si", 0.5, 1.0, 0.2223], ["Si", 0.6667, 0.3333, 0.2223], ["Si", 0.8333, 0.6667, 0.2223], ["Si", 0.8333, 0.1667, 0.2223], ["C", 0.1667, 0.6667, 0.2362], ["C", 0.3333, 0.0, 0.2362], ["C", 0.1667, 0.1667, 0.2362], ["C", 0.3333, 0.5, 0.2362], ["C", 0.5, 0.8333, 0.2362], ["C", 0.5, 0.3333, 0.2362], ["C", 0.6667, 0.6667, 0.2362], ["C", 0.8333, 0.0, 0.2362], ["C", 0.6667, 0.1667, 0.2362], ["C", 0.8333, 0.5, 0.2362], ["C", 0.0, 0.8333, 0.2362], ["C", 0.0, 0.3333, 0.2362], ["H", 0.1667, 0.6667, 0.2598], ["H", 0.3333, 0.0, 0.2598], ["H", 0.1667, 0.1667, 0.2598], ["H", 0.3333, 0.5, 0.2598], ["H", 0.5, 0.8333, 0.2598], ["H", 0.5, 0.3333, 0.2598], ["H", 0.6667, 0.6667, 0.2598], ["H", 0.8333, 0.0, 0.2598], ["H", 0.6667, 0.1667, 0.2598], ["H", 0.8333, 0.5, 0.2598], ["H", 0.0, 0.8333, 0.2598], ["H", 0.0, 0.3333, 0.2598], ["O", 0.1821, 0.3515, 0.9653], ["O", 0.0379, 0.2011, 0.831], ["Zr", 0.1524, 0.0362, 0.9313], ["Si", 0.0103, 0.4636, 0.6754], ["O", 0.4451, 0.2288, 0.7728], ["O", 0.534, 0.3917, 0.8328], ["Zr", 0.937, 0.5663, 0.7791], ["O", 0.5631, 0.1551, 0.8441], ["Si", 0.1444, 0.1312, 0.8322], ["Si", 0.1697, 0.3219, 0.6748], ["Si", 0.9844, 0.7867, 0.8418], ["O", 0.967, 0.8941, 0.9073], ["Zr", 0.5664, 0.9582, 0.7459], ["O", 0.7555, 0.6051, 0.6899], ["O", 0.662, 0.7656, 0.8944], ["O", 0.6573, 0.8296, 0.9634], ["O", 0.6546, 0.3421, 0.9666], ["O", 0.2817, 0.6486, 0.8629], ["O", 0.2021, 0.837, 0.9622], ["O", 0.4218, 0.5086, 0.8645], ["O", 0.2036, 0.1434, 0.7994], ["Si", 0.8902, 0.3423, 0.9422], ["O", 0.3812, 0.0948, 0.6887], ["O", 0.2929, 0.2982, 0.6889], ["Si", 0.2845, 0.5132, 0.8784], ["Si", 0.8431, 0.2196, 0.7765], ["Si", 0.005, 0.313, 0.8491], ["O", 0.0185, 0.3461, 0.9227], ["O", 0.9427, 0.8906, 0.7712], ["O", 0.8317, 0.7319, 0.8615], ["O", 0.8839, 0.6326, 0.7414], ["O", 0.7684, 0.9962, 0.6868], ["O", 0.5178, 0.5156, 0.9604], ["Si", 0.4243, 0.9742, 0.6792], ["Zr", 0.5019, 0.7051, 0.936], ["Si", 0.1148, 0.7748, 0.6753], ["O", 0.5504, 0.3727, 0.6818], ["O", 0.6568, 0.8147, 0.638], ["O", 0.7973, 0.8835, 0.816], ["Si", 0.5157, 0.6763, 0.6547], ["O", 0.8714, 0.3098, 0.6863], ["Si", 0.8628, 0.1581, 0.675], ["O", 0.0892, 0.7311, 0.857], ["O", 0.5234, 0.5276, 0.6406], ["O", 0.5153, 0.6508, 0.8109], ["O", 0.1822, 0.2223, 0.916], ["O", 0.0501, 0.8664, 0.6909], ["O", 0.8006, 0.6515, 0.6403], ["Zr", 0.4653, 0.5918, 0.7699], ["O", 0.5023, 0.3471, 0.8927], ["O", 0.8343, 0.1601, 0.64], ["O", 0.3167, 0.3831, 0.7667], ["Si", 0.8278, 0.9354, 0.7821], ["O", 0.5758, 0.7021, 0.6867], ["O", 0.6706, 0.8621, 0.7646], ["O", 0.3012, 0.5084, 0.9146], ["O", 0.1833, 0.3377, 0.6394], ["O", 0.4849, 0.0008, 0.9641], ["O", 0.3479, 0.1943, 0.6407], ["O", 0.8305, 0.1978, 0.9634], ["Si", 0.3934, 0.239, 0.6751], ["O", 0.1985, 0.1006, 0.743], ["O", 0.4266, 0.9532, 0.7772], ["O", 0.6283, 0.9469, 0.8473], ["O", 0.0083, 0.9952, 0.9642], ["Zr", 0.8247, 0.8486, 0.6749], ["Si", 0.4358, 0.3579, 0.8617], ["O", 0.7164, 0.1589, 0.7515], ["O", 0.0049, 0.4795, 0.6399], ["O", 0.483, 0.9929, 0.6447], ["O", 0.947, 0.7015, 0.8111], ["Zr", 0.6421, 0.7702, 0.8441], ["Zr", 0.0583, 0.8918, 0.7386], ["O", 0.7416, 0.436, 0.7892], ["O", 0.8396, 0.2207, 0.8603], ["O", 0.3071, 0.9937, 0.9171], ["O", 0.9718, 0.4845, 0.9643], ["Si", 0.7554, 0.6468, 0.7252], ["O", 0.3665, 0.7099, 0.7583], ["O", 0.6096, 0.5799, 0.7438], ["O", 0.4147, 0.8205, 0.9214], ["O", 0.2776, 0.8209, 0.6848], ["O", 0.3505, 0.6601, 0.9661], ["O", 0.021, 0.1796, 0.683], ["O", 0.0356, 0.4695, 0.8344], ["O", 0.7436, 0.1822, 0.8072], ["Si", 0.1674, 0.3505, 0.9302], ["O", 0.6862, 0.3779, 0.6398], ["O", 0.1273, 0.8026, 0.6401], ["O", 0.1562, 0.4604, 0.6856], ["O", 0.9068, 0.11, 0.7768], ["O", 0.1318, 0.3717, 0.8733], ["Si", 0.1561, 0.6416, 0.841], ["O", 0.2226, 0.7051, 0.8081], ["Zr", 0.5759, 0.2689, 0.8064], ["Si", 0.2909, 0.7891, 0.7768], ["Si", 0.8146, 0.7601, 0.8983], ["O", 0.151, 0.7778, 0.7595], ["O", 0.7813, 0.3526, 0.919], ["Si", 0.3543, 0.9102, 0.9399], ["O", 0.7689, 0.6193, 0.9186], ["O", 0.9626, 0.9662, 0.641], ["O", 0.0169, 0.6087, 0.6869], ["O", 0.3696, 0.6633, 0.6408], ["O", 0.9609, 0.388, 0.7731], ["O", 0.2761, 0.2206, 0.8552], ["O", 0.836, 0.8238, 0.72], ["Si", 0.6728, 0.4989, 0.6607], ["Si", 0.6897, 0.1174, 0.842], ["O", 0.5306, 0.9755, 0.704], ["Zr", 0.6356, 0.4136, 0.9275], ["Si", 0.2894, 0.2178, 0.769], ["O", 0.0667, 0.9617, 0.8415], ["O", 0.3126, 0.156, 0.9639]]}, "definitions": "The barrier for holes is the channel's valence edge less the insulator's, and that for electrons is the insulator's conduction edge less the channel's. By our own rule, the glass's valence edge passes over one filled level for every 20 anions, which in oxides usually puts it 0.2 to 0.7 eV under the highest, and with nitrogen can put it further. Its conduction edge passes over up to as many empty levels that are spread over fewer than ten atoms.", "run_times": ["r²SCAN and HSE06 on the channel's crystal (8 atoms): 8 s on 16 vCPUs (Intel Xeon).", "melt, quench and vibrations of the glass with PET-MAD, 6 runs (111 atoms): 1,100 to 2,789 s each on 4 vCPUs (AMD EPYC, Intel Xeon).", "r²SCAN relaxation of the glass in the DFT code, 6 runs (111 atoms): 137 to 367 s each on 16 vCPUs (AMD EPYC, Intel Xeon).", "levels of the glass in the DFT code, once with HSE06 and twice with dielectric-dependent PBE0, 6 runs (111 atoms): 236 to 490 s each on 16 vCPUs (AMD EPYC, Intel Xeon).", "melt and quench of the insulator on the channel with PET-MAD, 10 runs (282 atoms): 1,177 to 1,919 s each on 16 vCPUs (AMD EPYC).", "r²SCAN relaxation of the stack in the DFT code, 10 runs (378 atoms): 155 to 318 s each on 16 vCPUs (AMD EPYC, Intel Xeon)."]}